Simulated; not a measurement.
{"formula": "LiInTe2", "space_group": "I-42d", "property": "relaxed structure and ground state", "method": {"name": "r²SCAN", "program": "dft", "spin_orbit_shift_from": {"band gap": "r²SCAN+SOC", "formation energy": "r²SCAN+SOC"}, "in_general": "The crystal is relaxed with density functional theory in a plane-wave PAW code, using r²SCAN, a meta-GGA functional, with spin. DFT starts from a learned potential's guess (PET-MAD or PET-OMat) where that lies near the starting structure, and from the starting structure too where the guess goes far. A few collinear magnetic orders are tried wherever a moment survives, and the relaxation keeps the starting symmetry unless such an order lowers it. All this is at 0 K, for perfectly ordered crystals, without zero-point energy, spin–orbit coupling, a Hubbard U or long-range dispersion forces."}, "structure": {"cell": {"a": 6.496, "c": 12.663}, "sites": [["Li", "4a", 0, 0, 0], ["In", "4b", 0, 0, 0.5], ["Te", "8d", 0.2448, 0.25, 0.125]], "relaxed_in": "r²SCAN", "starting_structure": "a calculated one from the Materials Project", "before_relaxation": {"space_group": "I-42d", "cell": {"a": 6.487, "c": 12.648}, "sites": [["Li", "4a", 0, 0, 0], ["In", "4b", 0, 0, 0.5], ["Te", "8d", 0.2435, 0.25, 0.125]]}}, "values": {"volume_Å3_per_atom": 33.4, "density_g_per_cm3": 4.69, "formation_energy_eV_per_atom": -0.784, "cohesive_energy_eV_per_atom": 2.91, "band_gap_eV": 1.91, "least_direct_gap_eV": 1.91, "formation_energy_with_spin_orbit_eV_per_atom": -0.779, "band_gap_with_spin_orbit_eV": 1.66, "magnetic_order": "none"}, "notes_on_the_results": {"notes": ["Relaxed LiInTe₂: space group I-42d, 8 atoms in the primitive cell, 33.40 Å³ per atom, 4.69 g/cm³", "Neighbours: Li has 4 Te at 2.77 Å [LiTe₄ tetrahedron]. In has 4 Te at 2.81 Å [InTe₄ tetrahedron]. Te has 2 Li at 2.77 Å and 2 In at 2.81 Å.", "Formation energy: −0.784 eV per atom, from bcc Li (space group Im-3m), tetragonal In (space group I4/mmm) and trigonal Te (space group P3_121).", "Magnetism: no moments survive from a start with parallel spins.", "Band gap (r²SCAN): 1.91 eV, direct, at Γ.", "Band gap in r²SCAN, with spin–orbit coupling: 1.66 eV, against 1.91 eV without it. With it the gap is direct, or nearly so.", "In r²SCAN the coupling raises the formation energy by 0.005 eV per atom, to −0.779."]}, "run_times": {"this_calculation": ["r²SCAN single point, 3 runs (8 atoms): from 4 s (3×3×3 k-mesh) to 11 s (32 k-points, spin-polarised) on 4 vCPUs (Intel Xeon), summing to 25 s.", "r²SCAN relaxation (8 atoms, 32 k-points, 5 steps): 15 s on 4 vCPUs (AMD EPYC).", "r²SCAN single point with band energies, 2 runs (8 atoms, 32 k-points): 8 s (bands at 3 k-points) and 16 s (bands at 39 k-points) on 4 vCPUs (Intel Xeon).", "r²SCAN+SOC single point with band energies, 2 runs (8 atoms, 3×3×3 k-mesh): 16 s (bands at 8 k-points) and 22 s (with a search for the band edges over many further k-points) on 4 vCPUs (Intel Xeon 6975P-C).", "Together these used 6.8 vCPU-minutes."]}}